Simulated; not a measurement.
{"formula": "Ge2SiS4", "space_group": "P2_1/c", "property": "point defect", "of": {"defect": "interstitial S"}, "method": {"name": "HSE06 supercell at one k-point, with the atoms held where r²SCAN+rVV10 left them after a search in PBEsol, and corrected for its size", "program": "VASP 6.6.1, with our DFT code for the band gap and the permittivities, and pydefect 0.10.1 for the correction"}, "notes": ["Charges from +2 to −2 were calculated, in a supercell of 56 atoms whose images lie 10.9 Å apart. There, at one mean-value k-point, away from Γ, VASP relaxed 16 defect structures with PBEsol, and then, with r²SCAN+rVV10, the best at each charge that the defect held. A relaxation stops, often at its first step in the second functional, once it is predicted to gain under 4 meV more in the first or 8 meV in the second, and that gain is counted. One that runs out of steps may have up to 50 meV left. The size correction (after Kumagai and Oba) uses a static permittivity of 11.1 to 12.5 by axis.", "VASP then ran HSE06 on six of the defect's structures and on the perfect cell, with the atoms held. Those are the states that were stable in r²SCAN or might become so, and the hybrid hasn't tested any other charge. The valence-band top is the perfect cell's highest level, moved by r²SCAN's step from its k-point to the true top, and the gap of 3.0 eV is HSE06's by our DFT code.", "Only its likeliest places were calculated, so a lower one may have been missed. Only the nearest neighbours are listed, so longer bonds may be left out.", "The remaining notes are on the crystal's structure and ground state.", "The gap in r²SCAN+rVV10 is typically 20 to 30% too narrow, by our tests."], "caution": "Some of these results are doubtful; see the notes after them.", "values": {"host_band_gap_eV": 3.04, "stable_charges": [2, 0, -2], "transition_levels": [{"charges": "+2/0", "above_valence_band_eV": 0.35, "below_conduction_band_eV": 2.69}, {"charges": "0/-2", "above_valence_band_eV": 2.03, "below_conduction_band_eV": 1.01}]}, "structure": {"cell": {"a": 8.015, "b": 8.38, "c": 10.923, "beta": 117.37}, "sites": [["Ge", "4e", 0.0347, 0.1679, 0.2803], ["Ge", "4e", 0.4754, 0.747, 0.9026], ["Si", "4e", 0.1997, 0.7179, 0.5298], ["S", "4e", 0.0659, 0.1902, 0.6043], ["S", "4e", 0.1939, 0.6237, 0.7101], ["S", "4e", 0.2487, 0.5411, 0.4064], ["S", "4e", 0.4319, 0.6296, 0.0857]], "relaxed_in": "r²SCAN+rVV10", "starting_structure": "a guess, made by putting other elements into another crystal's structure, and relaxing or resizing it with learned potentials"}, "ground_state": {"method": "r²SCAN+rVV10", "program": "our DFT code", "energy_above_hull_meV_per_atom": 56, "magnetic_order": "none"}, "notes_on_the_results": {"notes": ["As the Fermi level rises through the gap, the defect's charge goes from +2 to 0, then −2. (+2/0) lies 0.35 eV above the valence-band top and 2.69 eV below the conduction-band bottom. It takes more than one electron at once (negative U), and there the charge +1 lies 0.15 eV higher. (0/−2) lies 2.03 eV above the valence-band top and 1.01 eV below the conduction-band bottom. It takes more than one electron at once (negative U), and there the charge −1 lies 0.76 eV higher.", "Counting from the valence-band top, the study from r²SCAN+rVV10's energies, in the same gap, has (+2/0) at 0.30 eV; (0/−2) at 1.96 eV.", "At a charge of −2, it has 1 Si at 2.28 Å and 2 Ge at 2.45 Å, and 2 Ge atoms have moved 0.9 to 1.0 Å off their sites. At a charge of 0, it has 1 S at 2.06 Å and 1 Ge at 2.38 Å, and one Ge atom has moved 0.8 Å away from it. At a charge of +2, it has 2 S at 2.05 to 2.10 Å, and 2 Ge atoms have moved 0.9 to 1.0 Å away from it.", "HSE06 often makes so wide a gap too narrow, by a few tenths of an eV or, in the widest, by over 2 eV, so levels may lie further from one edge or both than is given, and one just inside the true gap may be missed."], "on_the_method": {"known_error": "This sort of defect wasn't checked systematically, but donors' levels deeper than 0.1 eV were 0.3 eV from measured ones on average, and anion vacancies' 0.5 eV."}}, "run_times": {"this_property": ["Our DFT code, r²SCAN single point (28 atoms, 16 k-points): 12 s on 4 vCPUs (AMD EPYC).", "Our DFT code, r²SCAN single point (28 atoms, 60 k-points): 12 s on 16 vCPUs (AMD EPYC).", "Our DFT code, r²SCAN single point with band energies, 3 runs (28 atoms, 16 k-points): from 14 s (bands at 34 k-points) to 20 s (bands at 50 k-points) on 16 vCPUs (AMD EPYC), summing to 51 s.", "Our DFT code, HSE06 single point with band energies (28 atoms, 20 k-points, bands at 3 k-points): 3.9 min on 32 vCPUs (AMD EPYC).", "Our DFT code, r²SCAN single point with band energies (28 atoms, 30 k-points, bands at 4 k-points): 8 s on 16 vCPUs (AMD EPYC).", "Our DFT code, r²SCAN DFPT Γ-point phonons, permittivity and Born charges with their ground state (28 atoms, 24 k-points, further k-points of its own for the field's response): 1.9 min on 16 vCPUs (AMD EPYC).", "pydefect, finite-size charge corrections, 29 runs: 2 to 4 s each on 4 vCPUs, summing to 64 s.", "Its runs, timed or not, include those on the perfect crystal, and the semilocal search for the defect's structures."]}}